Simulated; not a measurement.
{"formula": "Y4AsP2", "space_group": "Cmcm", "property": "orbital make-up of the electronic states", "method": {"name": "r²SCAN, with Löwdin's projections of the states", "program": "our DFT code", "known_error": "In our tests on 61 crystals, our DFT code and VASP agreed within 0.05 eV on a centre and 1 point on a share nine times in ten, but another choice of orbitals often changes a share by 10 to 60% of itself, and typically moves a centre by 0.1 eV, or by 0.3 for an early metal's d and 0.7 for a metal's p."}, "notes": ["Our DFT code projects the states on free atoms' orbitals, made orthogonal by Löwdin's method, and our own script averages over energy, so counts and shares are approximate.", "A shell's centre is the mean energy of the middle 80% of its filled states, over all its element's atoms, and its marks are the means around their 10% and 90% points. Its count includes its share of the bonds, so a formally empty shell has one too.", "Energies are from the Fermi level, and states are counted down to −17 eV. A shell may have gaps between its marks, so its centre is a mean and needn't be a level. Weight in a distant band can pull a mark far out, and the centre too.", "Densities of states are of both spins, and are converged to about 5%, except beside narrow peaks and in dips. Those at the Fermi level are averaged over about 0.1 eV, so beside a steep edge they take in its tail.", "The rest of the states lies in shells that aren't named, such as most elements' outer s, or in no orbital, as between the atoms. Most metals' empty p shells aren't projected on, so their neighbours' counts and shares take in part of that weight.", "The d shell of Y is wide enough to take in part of the neighbours' states, so its weight in the filled states and at the Fermi level can be too high."], "caution": "The crystal's structure or ground state is in some doubt; see the notes after the results.", "structure": {"cell": {"a": 3.993, "b": 13.065, "c": 13.231}, "sites": [["Y", "4a", 0, 0, 0], ["Y", "4c", 0, 0.4516, 0.25], ["Y", "8f", 0, 0.27, 0.6197], ["As", "4c", 0, 0.1087, 0.25], ["P", "8f", 0, 0.365, 0.0629]], "relaxed_in": "r²SCAN", "starting_structure": "a calculated one from the Alexandria database"}, "values": {"filled_shells": {"Y 4d": {"electrons_per_atom": 2.1, "centre_eV": null, "lower_mark_eV": null, "upper_mark_eV": -0.3}, "As 4s": {"electrons_per_atom": 1.5, "centre_eV": -11.12, "lower_mark_eV": -11.4, "upper_mark_eV": -10.7}, "As 4p": {"electrons_per_atom": 4.0, "centre_eV": -3.08, "lower_mark_eV": -4.3, "upper_mark_eV": -2.3}, "P 3p": {"electrons_per_atom": 3.9, "centre_eV": -3.24, "lower_mark_eV": -4.4, "upper_mark_eV": -2.4}}, "states_at_the_fermi_level_per_eV_per_atom": 0.47, "mean_states_per_eV_per_atom_in_ranges_from_the_fermi_level": {"−1.5 to 0 eV": 0.29, "−0.3 to 0 eV": 0.48, "0 to 0.3 eV": 0.46, "0 to 1.5 eV": 0.56}, "shares_at_the_fermi_level_percent": {"Y 4d": 86, "P 3p": 3, "As 4p": 2, "the rest": 9}, "states_at_the_fermi_level_per_eV_per_atom_of_its_element": {"Y 4d": 0.72, "As 4s": 0.006, "As 4p": 0.051, "P 3p": 0.054}}, "ground_state": {"method": "r²SCAN", "program": "our DFT code", "energy_above_hull_meV_per_atom": 36, "magnetic_order": "antiferromagnetic"}, "notes_on_the_results": {"notes": ["Part of Y 4d lies far down, among the s bands, which pull its lower mark down to −8.0 eV, and can pull its centre too, which comes out at −2.65 eV, so neither is given as a value.", "Within 1.5 eV of the Fermi level the density of states, per eV and atom and averaged over about 0.1 eV, is highest (0.75) at +1.25 eV. Unaveraged, it is under 0.002, as in a gap or a very light band, from about −1.48 to −1.13 eV.", "The remaining notes are on the crystal's structure and ground state.", "Only some starts reach its moments, and DFT often gives such a metal moments that the real one lacks, so this one's may not be real."]}, "run_times": {"this_property": ["Our DFT code, r²SCAN single point with density of states (28 atoms, 81 k-points, 425-point k-mesh for the density of states, spin-polarised): 2.4 min on 16 vCPUs (AMD EPYC)."]}}